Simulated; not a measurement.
{"formula": "LiDySe2", "space_group": "R-3m", "property": "infrared spectrum", "method": {"name": "r²SCAN, from the harmonic vibrations at Γ and the Born charges", "program": "our DFT code", "known_error": "In our tests of r²SCAN on 200 measured infrared and Raman lines of 41 crystals, half of the frequencies were within 1.6% and nine in ten within 7%, soft ones worst, but no intensity was compared with a measurement; none of those tests used our PAW files with 4f in the core."}, "notes": ["By symmetry, the optical modes are A1g + Eg, seen in Raman spectra alone; and 2A2u + 2Eu, seen in infrared spectra alone.", "Only a few kinds of bond are examined in naming a mode's motion, so it may also stretch others.", "The lines are at their harmonic, transverse frequencies. Stability away from Γ wasn't calculated. Intensities are areas, averaged over directions and for a mole of the formula as it's written. A relative one has the largest as 100, and is null where symmetry forbids the line. Brackets give the direction of the field that is absorbed. Only the main shares of the kinetic energy are given.", "The remaining notes are on the crystal's structure and ground state.", "Dy is calculated as trivalent, with its 4f electrons held in the core, so their moment and levels are left out. Its PAW file is pslibrary's, regenerated with an added f projector that was set by agreement with VASP.", "The gap in r²SCAN is typically 20 to 30% too narrow, by our tests."], "caution": "The crystal's structure or ground state is in some doubt; see the notes after the results.", "structure": {"cell": {"a": 4.054, "c": 19.463}, "sites": [["Li", "3a", 0, 0, 0], ["Dy", "3b", 0, 0, 0.5], ["Se", "6c", 0, 0, 0.2504]], "relaxed_in": "r²SCAN", "starting_structure": "a calculated one from the Materials Project"}, "values": {"infrared_active_lines": 4, "strongest_line_cm-1": 150, "its_intensity_km_per_mol": 852, "total_intensity_km_per_mol": 1595, "highest_polar_longitudinal_frequency_cm-1": 314, "lines": [{"frequency_cm-1": 118, "symmetry": "Eu (⊥ c)", "relative_intensity": 21, "raman_active": false, "kinetic_energy": "Dy 47%, Se 37%, Li 16%", "motion": "stretches Dy–Se"}, {"frequency_cm-1": 131, "symmetry": "Eg", "relative_intensity": null, "raman_active": true, "kinetic_energy": "Se 100%"}, {"frequency_cm-1": 145, "symmetry": "A2u (∥ c)", "relative_intensity": 45, "raman_active": false, "kinetic_energy": "Se 46%, Dy 33%, Li 21%", "motion": "stretches Dy–Se"}, {"frequency_cm-1": 150, "symmetry": "Eu (⊥ c)", "relative_intensity": 100, "raman_active": false, "kinetic_energy": "Li 82%"}, {"frequency_cm-1": 172, "symmetry": "A1g", "relative_intensity": null, "raman_active": true, "kinetic_energy": "Se 100%"}, {"frequency_cm-1": 249, "symmetry": "A2u (∥ c)", "relative_intensity": 21, "raman_active": false, "kinetic_energy": "Li 77%, Dy 18%"}]}, "ground_state": {"method": "r²SCAN", "program": "our DFT code", "energy_above_hull_meV_per_atom": 0, "magnetic_order_without_4f_moments": "none"}, "repeats": [{"of": "the infrared spectrum", "report": ["Where the record gives no value, any figure that this repeat has for it isn't a value either.", "The force constants were calculated again, by displacements in VASP with r²SCAN, on the first calculation's structure, with no atom relaxed again. The highest mode lies at 250 cm⁻¹. The line at 150 cm⁻¹ moves to 155. The strengths rest on Born charges from finite fields in VASP with r²SCAN. The strongest line, at 155 cm⁻¹ and of symmetry Eu, has 791 km/mol for each formula unit. All the infrared modes together have 1581, or 17.12 km/mol for each Å³. The strongest has 50% of the whole spectrum's strength.", "The f projector that our DFT code uses for Dy was set by agreement with VASP, so the two codes aren't wholly independent here."]}], "notes_on_the_results": {"notes": ["The Born charges, as means over directions and each element's atoms, are 1.42 for Li, 3.60 for Dy and −2.51 for Se. A line's dipole needn't follow from the mean Born charges, since their principal values run from 2.29 to 4.25 for Dy.", "The remaining notes are on the crystal's structure and ground state.", "Learned potentials relaxed some other structures of this formula and put them higher, and DFT didn't calculate them, so one may still be lower."]}, "run_times": {"this_property": ["Our DFT code, r²SCAN DFPT Γ-point phonons, permittivity and Born charges with their ground state (4 atoms, 108 k-points, 864-point k-mesh for the field's response in a reduced basis, 1,176-point k-mesh for the sum of the electric susceptibility): 3.5 min on 4 vCPUs (AMD EPYC).", "Our DFT code, r²SCAN DFPT Γ-point phonons with their ground state (4 atoms, 392 k-points): 34 s on 16 vCPUs (AMD EPYC).", "Together these used 23 vCPU-minutes."]}}